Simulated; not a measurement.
{"material": "Mg on AlAs(001)", "family": "semiconductors under one contact", "design": {"semiconductor": "AlAs", "face": "(001)", "contact": "Mg"}, "name": "Mg on AlAs(001)", "semiconductor": "AlAs", "semiconductor_face": "(001)", "contact": "Mg", "contact_structure": "hcp", "contact_space_group": "P6_3/mmc", "spin": "none, so any magnetic order is left out", "terminating_element": null, "segregated_element": null, "method": "Periodic cells of alternating semiconductor and contact, each with two interfaces and its own orientation of the contact, which takes the strain. The learned potential PET-MAD chose each cell's endings and arrangement. Our DFT code then relaxed all but the semiconductor's middle in r²SCAN (PAW, 480 eV). A barrier joins r²SCAN's Fermi level to the bulk's HSE06 band edges through the electrostatic potential in that middle, with spin–orbit coupling in the valence edge. It and the interface energy are means of the cell's two interfaces. The interface energy is against the bulk semiconductor and the strained contact, whose strain energy is the learned potential's, at the chemical potentials given, which are in the middle of any range that is left free, and against the pure element for any added atoms. That with no reservoir has each cell at the potentials that favour it least, of those that the two crystals allow. A relaxation has settled once its forces are under 0.12 eV/Å and the next step promises under 0.03 eV, or once they are under 0.35 eV/Å and two steps have gained under 0.03 eV.", "check_against_measurements": {"summary": "The calculated electron barriers were compared with 84 published values, for cleanly laid metals and a few silicides on 16 semiconductors, and their difference between two semiconductors under one contact was 0.42 eV off (root mean square), or 0.38 eV without two partly finished cases. Diamond, SiC, GaN and ZnO were then set aside, as their barriers had been 0.6 to 1.2 eV off in separate checks of changing the contact, and on the other eleven it was 0.30 eV off, against 0.58 eV for predicting none, with barriers that were 0.16 eV too low on average, and nearly 0.4 eV on ZnS, ZnTe and CdTe. The difference between two contacts on one III–V crystal was worse than predicting none, and so was that between two nitrides or other such compounds on Si or Ge. On Ge, counting a later comparison, six of the seven contacts that were calculated under 0.35 eV measure 0.49 to 0.60. The ordered alloys, InAs, GaSb, AlSb, AlP, BP, BAs, BeTe, CdSe, the polar faces of CdS, compound contacts on any of these but Si and Ge, hole barriers, interface energies and the effect of changing the face are unchecked.", "properties": {"electron barrier": {"bar": "missed, with an error in a change of 0.42 eV, against a bar of 0.40 and 1.50 for predicting no change, once two partly finished cases are counted", "least_change_taken_as_resolved": "0.45 eV"}}, "failed": {"a barrier's change between two contacts on one III–V crystal": "an error in a change of 0.22 eV, against a bar of 0.40 and 0.17 for predicting no change", "a barrier's change between two nitrides or other such compounds on Si or Ge": "an error in a change of 0.36 eV, against a bar of 0.40 and 0.26 for predicting no change"}}, "notes": ["arsenic's chemical potential is against its layers as r²SCAN relaxed them, which lie much further apart than in grey arsenic", "every interface is clean and at 0 K; the search lets the outer 3 to 4 Å of each crystal mix, which for a reactive metal can take up most or all of the contact, as that may be only 11 Å thick", "the search is short and can miss the lowest arrangement, and the barriers have no image lowering or band bending", "the k-mesh is shifted to leave out the zone's centre, so states at a band's very edge aren't sampled; a negative barrier means that the Fermi level lies in the band, and its size is rough", "VASP supplied the band edges' small steps from the k-mesh to the true extrema, and the spin–orbit shift"], "caution": "Some of these results are doubtful; see the notes after them.", "electron_barrier_eV": 0.76, "hole_barrier_eV": 1.23, "hse06_band_gap_eV": 1.99, "interface_energy_J_per_m2": 0.05, "interface_energy_with_no_reservoir_J_per_m2": 0.49, "values_are": "means over the cells", "cells_without_a_result": 0, "barrier_standard_error_eV": 0.13, "barrier_standard_error_is": "from these cells' scatter", "chemical_potentials_against_the_elements_eV": {"Al": -0.63, "As": -0.63, "Mg": 0.0}, "cells": [{"contact_face": "(10-10)", "contact_strains_percent": [5.5, -6.9], "area_angstrom2": 64.4, "formula": "Al32As38Mg37", "electron_barrier_eV": 0.57, "hole_barrier_eV": 1.42, "interface_energy_J_per_m2": -0.03, "k_mesh": [6, 2, 1], "largest_force_eV_per_angstrom": 0.088, "relaxation_settled": true, "thickest_mixed_layer_angstrom": 2.5, "contact_atoms": 37, "contact_atoms_over_3.6_angstrom_from_the_semiconductors": 15, "structure_from_the_learned_potential": {"lattice_angstrom": [[4.014, 4.014, 0.0], [-8.028, 8.028, 0.0], [4.491, -5.251, 38.024]], "species": ["Mg", "Mg", "Mg", "Mg", "As", "Mg", "Mg", "Mg", "Mg", "Mg", "Mg", "Mg", "As", "As", "As", "As", "Al", "Al", "Al", "Al", "As", "As", "As", "As", "Al", "Al", "Al", "Al", "As", "As", "As", "As", "Al", "Al", "Al", "Al", "As", "As", "As", "As", "Al", "Al", "Al", "Al", "As", "As", "As", "As", "Al", "Al", "Al", "Al", "As", "As", "As", "As", "Al", "Al", "Al", "Al", "As", "As", "As", "As", "Al", "Al", "Al", "Al", "As", "As", "As", "As", "Al", "Al", "Al", "Al", "As", "As", "As", "As", "Mg", "Mg", "Mg", "Mg", "Mg", "Mg", "As", "Mg", "Mg", "Mg", "Mg", "Mg", "Mg", "Mg", "Mg", "Mg", "Mg", "Mg", "Mg", "Mg", "Mg", "Mg", "Mg", "Mg", "Mg", "Mg", "Mg"], "cartesian_positions_angstrom": [[-4.303, 11.635, -16.243], [1.118, 4.937, -15.493], [-1.833, 5.721, -15.126], [-5.373, 6.953, -15.423], [-1.646, 8.352, -14.605], [1.171, 1.846, -14.648], [-3.973, 9.45, -14.191], [0.579, 8.036, -13.13], [-0.324, 4.095, -12.982], [2.977, 4.02, -13.03], [-5.863, 7.909, -12.268], [-2.253, 7.905, -12.021], [0.059, 1.927, -11.574], [-4.064, 6.009, -11.416], [-3.928, 10.02, -11.483], [-0.084, 6.124, -11.422], [-2.012, 2.019, -10.07], [-6.011, 10.075, -9.999], [-2.047, 5.932, -9.887], [-5.979, 6.03, -9.825], [2.007, 4.046, -8.596], [-1.989, 3.939, -8.522], [-2.027, 7.988, -8.498], [-6.017, 8.088, -8.521], [0.022, 4.006, -7.113], [0.009, 8.006, -7.094], [3.993, 4.035, -7.117], [-4.021, 8.041, -7.065], [0.001, 2.01, -5.69], [0.001, 6.004, -5.689], [-4.015, 6.01, -5.691], [-4.015, 10.06, -5.689], [-2.007, 10.034, -4.257], [2.007, 2.007, -4.257], [-2.007, 2.007, -4.257], [-2.007, 6.021, -4.257], [-6.021, 8.028, -2.838], [2.007, 4.014, -2.838], [-2.007, 4.014, -2.838], [-2.007, 8.028, -2.838], [0.0, 8.028, -1.419], [-4.014, 8.028, -1.419], [0.0, 0.0, -1.419], [0.0, 4.014, -1.419], [-4.014, 6.021, 0.0], [-4.014, 10.034, 0.0], [0.0, 2.007, 0.0], [0.0, 6.021, 0.0], [-2.007, 2.007, 1.419], [-2.007, 6.021, 1.419], [-2.007, 10.034, 1.419], [2.007, 2.007, 1.419], [-2.007, 4.014, 2.838], [-2.007, 8.028, 2.838], [-6.021, 8.028, 2.838], [2.007, 4.014, 2.838], [0.0, 0.0, 4.257], [0.0, 4.014, 4.257], [-4.014, 4.014, 4.257], [-4.014, 8.028, 4.257], [0.005, 2.004, 5.69], [-0.014, 6.021, 5.691], [-4.015, 6.025, 5.697], [-4.0, 10.034, 5.692], [-2.016, 6.01, 7.109], [-2.014, 2.017, 7.076], [-6.015, 6.043, 7.112], [-6.008, 10.009, 7.084], [2.016, 4.004, 8.486], [-2.019, 8.04, 8.525], [-2.026, 3.994, 8.549], [-6.002, 8.046, 8.584], [-3.964, 8.076, 9.998], [0.032, 3.994, 9.897], [-0.052, 8.02, 9.959], [-0.035, 0.04, 9.934], [-4.068, 10.144, 11.519], [-3.892, 6.032, 11.448], [-0.073, 2.053, 11.553], [0.062, 5.949, 11.42], [-2.043, 4.134, 12.23], [-1.956, 9.349, 12.799], [1.975, 0.597, 12.312], [2.056, 4.341, 12.511], [-3.285, 6.796, 14.038], [-0.34, 6.068, 13.976], [-5.816, 7.548, 14.69], [0.056, 2.653, 14.373], [-2.534, 4.017, 15.32], [-4.469, 10.142, 14.942], [-1.511, 8.944, 15.72], [-1.02, 6.177, 16.844], [-2.164, 0.795, 15.801], [-4.042, 7.588, 17.03], [-7.184, 8.491, 16.735], [-0.502, 3.17, 17.484], [2.585, 2.694, 18.062], [-3.514, 4.63, 18.18], [-2.444, 9.946, 18.543], [-1.911, 7.026, 19.6], [1.148, 5.547, 18.936], [-4.865, 8.272, 19.912], [0.121, 0.958, 19.663], [-1.359, 3.977, 20.421], [1.632, 3.228, 21.0], [-4.3, 5.456, 21.124], [-3.281, 10.543, 21.491]]}, "structure_relaxed_in_r2scan": {"lattice_angstrom": [[4.014, 4.014, 0.0], [-8.028, 8.028, 0.0], [4.428, -5.17, 38.043]], "species": ["Mg", "Mg", "Mg", "Mg", "As", "Mg", "Mg", "Mg", "Mg", "Mg", "Mg", "Mg", "As", "As", "As", "As", "Al", "Al", "Al", "Al", "As", "As", "As", "As", "Al", "Al", "Al", "Al", "As", "As", "As", "As", "Al", "Al", "Al", "Al", "As", "As", "As", "As", "Al", "Al", "Al", "Al", "As", "As", "As", "As", "Al", "Al", "Al", "Al", "As", "As", "As", "As", "Al", "Al", "Al", "Al", "As", "As", "As", "As", "Al", "Al", "Al", "Al", "As", "As", "As", "As", "Al", "Al", "Al", "Al", "As", "As", "As", "As", "Mg", "Mg", "Mg", "Mg", "Mg", "Mg", "As", "Mg", "Mg", "Mg", "Mg", "Mg", "Mg", "Mg", "Mg", "Mg", "Mg", "Mg", "Mg", "Mg", "Mg", "Mg", "Mg", "Mg", "Mg", "Mg", "Mg"], "cartesian_positions_angstrom": [[-4.269, 11.612, -16.257], [1.108, 4.908, -15.524], [-1.81, 5.711, -15.157], [-5.33, 6.943, -15.432], [-1.663, 8.351, -14.58], [1.225, 1.826, -14.676], [-3.958, 9.471, -14.171], [0.592, 8.023, -13.137], [-0.272, 4.084, -12.984], [3.015, 4.063, -13.104], [-5.875, 7.891, -12.337], [-2.272, 7.898, -12.038], [0.019, 1.922, -11.506], [-4.072, 6.005, -11.392], [-3.925, 10.031, -11.44], [-0.104, 6.122, -11.384], [-2.031, 2.015, -10.047], [-6.018, 10.071, -10.0], [-2.058, 5.945, -9.874], [-5.989, 6.053, -9.825], [1.997, 4.036, -8.569], [-2.005, 3.948, -8.497], [-2.031, 8.006, -8.481], [-6.02, 8.094, -8.493], [0.013, 4.004, -7.113], [-0.001, 8.01, -7.093], [3.988, 4.033, -7.119], [-4.025, 8.048, -7.067], [-0.002, 2.009, -5.673], [0.0, 6.006, -5.672], [-4.016, 6.017, -5.676], [-4.016, 10.062, -5.67], [-2.007, 10.034, -4.257], [2.007, 2.007, -4.257], [-2.007, 2.007, -4.257], [-2.007, 6.021, -4.257], [-6.021, 8.028, -2.838], [2.007, 4.014, -2.838], [-2.007, 4.014, -2.838], [-2.007, 8.028, -2.838], [0.0, 8.028, -1.419], [-4.014, 8.028, -1.419], [0.0, 0.0, -1.419], [0.0, 4.014, -1.419], [-4.014, 6.021, 0.0], [-4.014, 10.034, 0.0], [0.0, 2.007, 0.0], [0.0, 6.021, 0.0], [-2.007, 2.007, 1.419], [-2.007, 6.021, 1.419], [-2.007, 10.034, 1.419], [2.007, 2.007, 1.419], [-2.007, 4.014, 2.838], [-2.007, 8.028, 2.838], [-6.021, 8.028, 2.838], [2.007, 4.014, 2.838], [0.0, 0.0, 4.257], [0.0, 4.014, 4.257], [-4.014, 4.014, 4.257], [-4.014, 8.028, 4.257], [0.003, 2.003, 5.672], [-0.009, 6.018, 5.669], [-4.011, 6.019, 5.676], [-4.0, 10.031, 5.671], [-2.007, 5.995, 7.106], [-2.015, 2.005, 7.08], [-6.013, 6.026, 7.108], [-6.008, 9.999, 7.084], [2.013, 3.992, 8.46], [-2.003, 8.016, 8.49], [-2.02, 3.982, 8.528], [-6.005, 8.023, 8.544], [-3.962, 8.037, 9.961], [0.037, 3.979, 9.893], [-0.047, 8.007, 9.953], [-0.031, 0.019, 9.912], [-4.032, 10.1, 11.392], [-3.887, 6.008, 11.409], [-0.097, 2.022, 11.483], [0.057, 5.929, 11.378], [-2.044, 4.183, 12.292], [-1.972, 9.432, 12.802], [2.005, 0.813, 12.377], [2.052, 4.455, 12.647], [-3.303, 6.865, 14.038], [-0.355, 6.147, 13.948], [-5.875, 7.592, 14.636], [0.122, 2.63, 14.376], [-2.508, 4.041, 15.315], [-4.459, 10.109, 15.053], [-1.551, 8.962, 15.711], [-1.009, 6.176, 16.866], [-2.162, 0.788, 15.847], [-4.023, 7.593, 17.057], [-7.138, 8.46, 16.77], [-0.509, 3.158, 17.523], [2.605, 2.693, 18.095], [-3.498, 4.619, 18.193], [-2.426, 9.911, 18.529], [-1.929, 7.007, 19.601], [1.129, 5.535, 18.985], [-4.845, 8.291, 19.947], [0.098, 0.981, 19.721], [-1.348, 3.958, 20.444], [1.614, 3.224, 21.033], [-4.328, 5.463, 21.119], [-3.315, 10.582, 21.551]]}}, {"contact_face": "(0001)", "contact_strains_percent": [5.8, -5.2], "area_angstrom2": 96.7, "formula": "Al48As57Mg61", "electron_barrier_eV": 1.02, "hole_barrier_eV": 0.97, "interface_energy_J_per_m2": 0.03, "rough_electron_barriers_at_the_semiconductors_upper_and_lower_faces_from_the_field_in_its_middle_eV": [1.19, 0.85], "k_mesh": [4, 2, 1], "largest_force_eV_per_angstrom": 0.037, "relaxation_settled": true, "thickest_mixed_layer_angstrom": 1.4, "contact_atoms": 61, "contact_atoms_over_3.6_angstrom_from_the_semiconductors": 35, "structure_from_the_learned_potential": {"lattice_angstrom": [[8.028, 0.0, 0.0], [0.0, 12.041, 0.0], [-2.792, 4.14, 39.304]], "species": ["Mg", "Mg", "Mg", "Mg", "Mg", "Mg", "Mg", "Mg", "Mg", "Mg", "Mg", "As", "Mg", "Mg", "Mg", "Mg", "Mg", "Mg", "Mg", "Mg", "Mg", "As", "As", "As", "As", "As", "As", "Al", "Al", "Al", "Al", "Al", "Al", "As", "As", "As", "As", "As", "As", "Al", "Al", "Al", "Al", "Al", "Al", "As", "As", "As", "As", "As", "As", "Al", "Al", "Al", "Al", "Al", "Al", "As", "As", "As", "As", "As", "As", "Al", "Al", "Al", "Al", "Al", "Al", "As", "As", "As", "As", "As", "As", "Al", "Al", "Al", "Al", "Al", "Al", "As", "As", "As", "As", "As", "As", "Al", "Al", "Al", "Al", "Al", "Al", "As", "As", "As", "As", "As", "As", "Al", "Al", "Al", "Al", "Al", "Al", "As", "As", "As", "As", "As", "As", "Al", "Al", "Al", "Al", "Al", "Al", "As", "As", "As", "As", "As", "As", "Mg", "Mg", "Mg", "Mg", "Mg", "Mg", "Mg", "Mg", "As", "As", "Mg", "Mg", "Mg", "Mg", "Mg", "Mg", "Mg", "Mg", "Mg", "Mg", "Mg", "Mg", "Mg", "Mg", "Mg", "Mg", "Mg", "Mg", "Mg", "Mg", "Mg", "Mg", "Mg", "Mg", "Mg", "Mg", "Mg", "Mg", "Mg", "Mg", "Mg", "Mg", "Mg"], "cartesian_positions_angstrom": [[7.385, 10.878, -16.071], [4.816, 1.332, -16.036], [7.808, 2.148, -15.81], [3.583, 6.528, -15.66], [0.577, 5.62, -15.666], [4.33, 10.058, -15.706], [2.046, 0.1, -15.719], [2.592, 3.332, -15.64], [1.527, 8.804, -15.611], [6.474, 7.807, -15.599], [5.69, 4.324, -15.577], [5.954, 11.95, -14.238], [6.01, 6.081, -13.15], [5.946, 2.313, -13.123], [0.464, 3.92, -13.08], [3.505, 8.14, -13.013], [6.077, 9.634, -13.026], [0.468, 7.852, -12.968], [0.355, 11.98, -13.011], [3.562, 4.208, -12.958], [3.606, 0.027, -12.926], [8.002, 1.955, -11.432], [3.954, 2.106, -11.422], [0.002, 5.878, -11.394], [0.076, 9.951, -11.411], [4.006, 6.164, -11.369], [4.035, 10.077, -11.357], [1.962, 2.035, -9.973], [1.996, 6.019, -9.938], [5.987, 2.015, -9.959], [6.025, 6.024, -9.919], [2.041, 9.992, -9.931], [6.075, 10.041, -9.925], [2.007, 12.046, -8.563], [6.026, 12.056, -8.53], [6.007, 4.009, -8.521], [1.999, 4.013, -8.523], [6.04, 8.032, -8.511], [2.005, 8.009, -8.502], [4.009, -0.005, -7.113], [0.009, 0.012, -7.109], [8.017, 4.019, -7.097], [4.026, 8.017, -7.092], [4.008, 4.003, -7.092], [8.03, 8.032, -7.074], [4.011, 1.996, -5.683], [4.014, 6.012, -5.677], [4.012, 10.032, -5.688], [8.03, 2.011, -5.683], [8.027, 6.02, -5.673], [8.03, 10.049, -5.681], [6.021, 10.034, -4.257], [6.021, 2.007, -4.257], [6.021, 6.021, -4.257], [2.007, 10.034, -4.257], [2.007, 2.007, -4.257], [2.007, 6.021, -4.257], [6.021, 0.0, -2.838], [6.021, 4.014, -2.838], [6.021, 8.028, -2.838], [2.007, 12.041, -2.838], [2.007, 4.014, -2.838], [2.007, 8.028, -2.838], [0.0, 8.028, -1.419], [0.0, 0.0, -1.419], [0.0, 4.014, -1.419], [4.014, 8.028, -1.419], [4.014, 0.0, -1.419], [4.014, 4.014, -1.419], [0.0, 10.034, 0.0], [0.0, 2.007, 0.0], [0.0, 6.021, 0.0], [4.014, 10.034, 0.0], [4.014, 2.007, 0.0], [4.014, 6.021, 0.0], [2.007, 6.021, 1.419], [2.007, 10.034, 1.419], [2.007, 2.007, 1.419], [6.021, 6.021, 1.419], [6.021, 10.034, 1.419], [6.021, 2.007, 1.419], [2.007, 8.028, 2.838], [2.007, 0.0, 2.838], [2.007, 4.014, 2.838], [6.021, 8.028, 2.838], [6.021, 0.0, 2.838], [6.021, 4.014, 2.838], [4.014, 4.014, 4.257], [4.014, 8.028, 4.257], [4.014, 0.0, 4.257], [8.028, 4.014, 4.257], [8.028, 8.028, 4.257], [8.028, 0.0, 4.257], [4.012, 6.024, 5.69], [4.012, 10.029, 5.689], [4.016, 2.005, 5.659], [8.028, 6.024, 5.69], [8.026, 10.03, 5.684], [8.031, 2.009, 5.659], [6.023, 2.004, 7.063], [2.01, 2.006, 7.066], [6.02, 6.038, 7.116], [6.021, 10.025, 7.113], [2.006, 6.033, 7.121], [2.002, 10.018, 7.115], [6.029, 3.992, 8.493], [6.046, 0.024, 8.496], [2.012, 0.021, 8.494], [2.026, 3.988, 8.506], [6.002, 8.029, 8.574], [1.98, 8.023, 8.579], [4.029, 0.002, 9.891], [0.01, 3.962, 9.899], [4.036, 4.002, 9.921], [0.021, 12.01, 9.93], [3.99, 8.122, 10.012], [7.996, 8.076, 10.027], [7.954, 5.921, 11.346], [3.964, 5.998, 11.376], [3.979, 10.166, 11.392], [4.092, 1.985, 11.414], [8.001, 10.108, 11.439], [0.059, 1.975, 11.425], [1.918, 6.637, 12.892], [6.105, 1.122, 12.849], [2.082, 1.474, 12.972], [5.95, 6.472, 13.004], [5.953, 9.754, 12.999], [1.984, 10.056, 13.046], [4.033, 3.99, 13.103], [7.982, 3.99, 13.166], [7.892, 7.958, 14.197], [3.798, 8.248, 14.241], [2.247, 3.578, 15.556], [6.778, 11.365, 15.697], [4.489, 1.442, 15.639], [3.92, 10.423, 15.722], [5.366, 4.497, 15.738], [1.629, 0.246, 15.765], [0.099, 5.794, 15.798], [7.464, 2.354, 15.768], [5.926, 8.054, 15.916], [3.12, 6.537, 16.015], [1.152, 9.141, 16.071], [3.309, 4.913, 18.385], [0.344, 3.962, 18.341], [5.522, 2.782, 18.339], [4.032, 8.44, 18.431], [1.139, 7.217, 18.464], [6.158, 6.182, 18.329], [4.827, 11.637, 18.343], [1.92, 10.623, 18.528], [7.011, 9.489, 18.424], [2.579, 1.769, 18.299], [7.729, 0.668, 18.413], [5.305, 4.642, 20.86], [2.364, 3.498, 20.865], [7.45, 2.446, 21.029], [6.04, 7.963, 20.998], [3.168, 6.843, 20.902], [0.145, 5.731, 20.943], [6.803, 11.184, 21.037], [3.83, 10.125, 21.089], [0.935, 8.962, 21.063], [4.551, 1.242, 20.882], [1.635, 0.294, 21.086]]}, "structure_relaxed_in_r2scan": {"lattice_angstrom": [[8.028, 0.0, 0.0], [0.0, 12.041, 0.0], [-2.872, 4.139, 39.278]], "species": ["Mg", "Mg", "Mg", "Mg", "Mg", "Mg", "Mg", "Mg", "Mg", "Mg", "Mg", "As", "Mg", "Mg", "Mg", "Mg", "Mg", "Mg", "Mg", "Mg", "Mg", "As", "As", "As", "As", "As", "As", "Al", "Al", "Al", "Al", "Al", "Al", "As", "As", "As", "As", "As", "As", "Al", "Al", "Al", "Al", "Al", "Al", "As", "As", "As", "As", "As", "As", "Al", "Al", "Al", "Al", "Al", "Al", "As", "As", "As", "As", "As", "As", "Al", "Al", "Al", "Al", "Al", "Al", "As", "As", "As", "As", "As", "As", "Al", "Al", "Al", "Al", "Al", "Al", "As", "As", "As", "As", "As", "As", "Al", "Al", "Al", "Al", "Al", "Al", "As", "As", "As", "As", "As", "As", "Al", "Al", "Al", "Al", "Al", "Al", "As", "As", "As", "As", "As", "As", "Al", "Al", "Al", "Al", "Al", "Al", "As", "As", "As", "As", "As", "As", "Mg", "Mg", "Mg", "Mg", "Mg", "Mg", "Mg", "Mg", "As", "As", "Mg", "Mg", "Mg", "Mg", "Mg", "Mg", "Mg", "Mg", "Mg", "Mg", "Mg", "Mg", "Mg", "Mg", "Mg", "Mg", "Mg", "Mg", "Mg", "Mg", "Mg", "Mg", "Mg", "Mg", "Mg", "Mg", "Mg", "Mg", "Mg", "Mg", "Mg", "Mg", "Mg"], "cartesian_positions_angstrom": [[7.409, 10.902, -16.097], [4.829, 1.348, -16.018], [7.824, 2.17, -15.792], [3.608, 6.523, -15.672], [0.588, 5.618, -15.652], [4.339, 10.086, -15.703], [2.055, 0.133, -15.692], [2.593, 3.334, -15.637], [1.544, 8.799, -15.624], [6.485, 7.816, -15.594], [5.676, 4.311, -15.568], [5.974, 11.936, -14.241], [6.002, 6.088, -13.158], [5.966, 2.306, -13.125], [0.47, 3.919, -13.092], [3.512, 8.126, -13.05], [6.065, 9.626, -13.029], [0.459, 7.868, -12.978], [0.351, 12.014, -13.002], [3.586, 4.184, -12.981], [3.616, 0.018, -12.936], [8.004, 1.972, -11.406], [3.966, 2.094, -11.418], [-0.016, 5.886, -11.404], [0.06, 9.969, -11.414], [3.995, 6.15, -11.384], [4.018, 10.063, -11.365], [1.973, 2.039, -9.971], [1.988, 6.02, -9.955], [5.989, 2.007, -9.956], [6.012, 6.024, -9.931], [2.027, 9.986, -9.94], [6.059, 10.044, -9.938], [2.003, 12.043, -8.566], [6.02, 12.05, -8.529], [6.002, 4.01, -8.527], [1.997, 4.02, -8.526], [6.032, 8.034, -8.521], [1.998, 8.006, -8.508], [4.003, -0.005, -7.116], [0.007, 0.009, -7.114], [8.014, 4.019, -7.105], [4.019, 8.02, -7.102], [4.004, 4.009, -7.098], [8.023, 8.03, -7.085], [4.011, 1.998, -5.685], [4.014, 6.016, -5.68], [4.011, 10.032, -5.687], [8.028, 2.011, -5.685], [8.025, 6.019, -5.677], [8.029, 10.046, -5.683], [6.021, 10.034, -4.257], [6.021, 2.007, -4.257], [6.021, 6.021, -4.257], [2.007, 10.034, -4.257], [2.007, 2.007, -4.257], [2.007, 6.021, -4.257], [6.021, 0.0, -2.838], [6.021, 4.014, -2.838], [6.021, 8.028, -2.838], [2.007, 12.041, -2.838], [2.007, 4.014, -2.838], [2.007, 8.028, -2.838], [0.0, 8.028, -1.419], [0.0, 0.0, -1.419], [0.0, 4.014, -1.419], [4.014, 8.028, -1.419], [4.014, 0.0, -1.419], [4.014, 4.014, -1.419], [0.0, 10.034, 0.0], [0.0, 2.007, 0.0], [0.0, 6.021, 0.0], [4.014, 10.034, 0.0], [4.014, 2.007, 0.0], [4.014, 6.021, 0.0], [2.007, 6.021, 1.419], [2.007, 10.034, 1.419], [2.007, 2.007, 1.419], [6.021, 6.021, 1.419], [6.021, 10.034, 1.419], [6.021, 2.007, 1.419], [2.007, 8.028, 2.838], [2.007, 0.0, 2.838], [2.007, 4.014, 2.838], [6.021, 8.028, 2.838], [6.021, 0.0, 2.838], [6.021, 4.014, 2.838], [4.014, 4.014, 4.257], [4.014, 8.028, 4.257], [4.014, 0.0, 4.257], [8.028, 4.014, 4.257], [8.028, 8.028, 4.257], [8.028, 0.0, 4.257], [4.013, 6.024, 5.689], [4.014, 10.031, 5.69], [4.015, 2.007, 5.658], [8.03, 6.024, 5.69], [8.028, 10.031, 5.686], [8.031, 2.01, 5.658], [6.023, 2.006, 7.066], [2.01, 2.007, 7.072], [6.022, 6.038, 7.122], [6.024, 10.022, 7.123], [2.008, 6.032, 7.128], [2.004, 10.019, 7.125], [6.029, 3.993, 8.495], [6.042, 0.026, 8.496], [2.013, 0.024, 8.499], [2.019, 3.989, 8.511], [6.008, 8.027, 8.58], [1.989, 8.024, 8.583], [4.029, -0.007, 9.902], [0.004, 3.979, 9.912], [4.034, 4.003, 9.917], [0.016, 12.021, 9.931], [3.999, 8.115, 10.026], [8.007, 8.079, 10.039], [7.962, 5.934, 11.37], [3.965, 5.986, 11.374], [3.992, 10.158, 11.404], [4.109, 1.984, 11.404], [8.011, 10.122, 11.422], [0.066, 1.988, 11.425], [1.94, 6.539, 12.938], [6.115, 1.123, 12.859], [2.096, 1.462, 12.954], [5.95, 6.484, 13.006], [5.988, 9.744, 12.976], [1.979, 9.963, 13.03], [4.061, 3.975, 13.094], [7.937, 3.98, 13.179], [7.94, 8.003, 14.181], [3.86, 8.217, 14.218], [2.242, 3.589, 15.523], [6.788, 11.336, 15.713], [4.474, 1.451, 15.611], [3.91, 10.401, 15.697], [5.391, 4.487, 15.73], [1.617, 0.242, 15.758], [0.115, 5.842, 15.782], [7.457, 2.324, 15.77], [5.963, 8.085, 15.906], [3.167, 6.556, 16.028], [1.143, 9.133, 16.114], [3.32, 4.879, 18.367], [0.338, 3.96, 18.335], [5.525, 2.775, 18.332], [4.039, 8.458, 18.414], [1.144, 7.204, 18.472], [6.162, 6.185, 18.323], [4.847, 11.635, 18.332], [1.944, 10.636, 18.543], [7.042, 9.467, 18.445], [2.586, 1.771, 18.308], [7.744, 0.661, 18.431], [5.28, 4.655, 20.825], [2.346, 3.494, 20.848], [7.414, 2.455, 21.048], [6.015, 7.979, 20.994], [3.143, 6.857, 20.894], [0.121, 5.735, 20.944], [6.758, 11.176, 21.026], [3.794, 10.123, 21.083], [0.904, 8.956, 21.052], [4.516, 1.24, 20.862], [1.593, 0.316, 21.07]]}}, {"contact_face": "(0001)", "contact_strains_percent": [3.0, -0.9], "area_angstrom2": 80.6, "formula": "Al40As46Mg53", "electron_barrier_eV": 0.7, "hole_barrier_eV": 1.29, "interface_energy_J_per_m2": 0.15, "rough_electron_barriers_at_the_semiconductors_upper_and_lower_faces_from_the_field_in_its_middle_eV": [0.65, 0.75], "k_mesh": [6, 2, 1], "largest_force_eV_per_angstrom": 0.053, "relaxation_settled": true, "thickest_mixed_layer_angstrom": 2.6, "contact_atoms": 53, "contact_atoms_over_3.6_angstrom_from_the_semiconductors": 33, "structure_from_the_learned_potential": {"lattice_angstrom": [[4.014, 4.014, 0.0], [-12.041, 8.028, 0.0], [-3.157, 1.826, 39.288]], "species": ["Mg", "Mg", "Mg", "Mg", "Mg", "Mg", "Mg", "Mg", "Mg", "Mg", "Mg", "Mg", "Mg", "Mg", "Mg", "Mg", "Mg", "Mg", "As", "As", "As", "As", "As", "Al", "Al", "Al", "Al", "Al", "As", "As", "As", "As", "As", "Al", "Al", "Al", "Al", "Al", "As", "As", "As", "As", "As", "Al", "Al", "Al", "Al", "Al", "As", "As", "As", "As", "As", "Al", "Al", "Al", "Al", "Al", "As", "As", "As", "As", "As", "Al", "Al", "Al", "Al", "Al", "As", "As", "As", "As", "As", "Al", "Al", "Al", "Al", "Al", "As", "As", "As", "As", "As", "Al", "Al", "Al", "Al", "Al", "As", "As", "As", "As", "As", "Al", "Al", "Al", "Al", "Al", "As", "As", "As", "As", "As", "Mg", "Mg", "Mg", "Mg", "Mg", "Mg", "Mg", "Mg", "As", "Mg", "Mg", "Mg", "Mg", "Mg", "Mg", "Mg", "Mg", "Mg", "Mg", "Mg", "Mg", "Mg", "Mg", "Mg", "Mg", "Mg", "Mg", "Mg", "Mg", "Mg", "Mg", "Mg", "Mg", "Mg", "Mg", "Mg"], "cartesian_positions_angstrom": [[-7.357, 9.745, -15.818], [-8.097, 6.586, -15.801], [0.299, 6.174, -15.773], [-4.999, 7.591, -15.765], [2.567, 3.995, -15.752], [-0.538, 3.022, -15.721], [-10.331, 8.763, -15.726], [-5.858, 4.422, -15.664], [-2.756, 5.318, -15.594], [-5.831, 9.445, -13.297], [1.796, 2.564, -13.28], [-5.964, 6.357, -13.238], [-2.096, 1.608, -13.226], [-4.116, 3.954, -13.107], [-8.493, 8.086, -13.107], [-11.657, 7.994, -13.1], [-3.304, 7.752, -13.044], [-0.876, 4.34, -12.953], [-7.994, 5.962, -11.479], [-0.067, 2.091, -11.467], [-8.028, 10.035, -11.455], [-3.993, 5.924, -11.388], [0.01, 6.088, -11.328], [1.984, 2.018, -9.984], [-6.01, 10.024, -9.98], [-5.999, 6.003, -9.945], [-2.016, 6.018, -9.923], [-2.008, 2.018, -9.901], [-10.037, 8.028, -8.57], [-6.028, 8.026, -8.55], [2.015, 4.001, -8.532], [-2.023, 8.026, -8.513], [-1.998, 4.02, -8.496], [-8.035, 8.033, -7.116], [-8.018, 12.033, -7.107], [-4.03, 8.03, -7.095], [-4.021, 4.016, -7.09], [0.011, 4.015, -7.085], [0.003, 1.997, -5.689], [-8.031, 6.028, -5.693], [-8.026, 10.03, -5.692], [0.002, 6.022, -5.681], [-4.017, 6.023, -5.684], [-6.021, 10.034, -4.257], [-2.007, 6.021, -4.257], [-6.021, 6.021, -4.257], [-10.034, 10.034, -4.257], [-2.007, 2.007, -4.257], [-10.034, 8.028, -2.838], [-2.007, 8.028, -2.838], [-6.021, 8.028, -2.838], [2.007, 4.014, -2.838], [-2.007, 4.014, -2.838], [-4.014, 8.028, -1.419], [0.0, 4.014, -1.419], [-4.014, 4.014, -1.419], [-8.028, 8.028, -1.419], [4.014, 4.014, -1.419], [-8.028, 6.021, 0.0], [0.0, 6.021, 0.0], [-4.014, 6.021, 0.0], [-8.028, 10.034, 0.0], [0.0, 2.007, 0.0], [-2.007, 6.021, 1.419], [2.007, 2.007, 1.419], [-2.007, 2.007, 1.419], [-6.021, 6.021, 1.419], [-6.021, 10.034, 1.419], [-2.007, 8.028, 2.838], [2.007, 4.014, 2.838], [-2.007, 4.014, 2.838], [-6.021, 8.028, 2.838], [-10.034, 8.028, 2.838], [0.0, 4.014, 4.257], [-8.028, 8.028, 4.257], [4.014, 4.014, 4.257], [-4.014, 4.014, 4.257], [-4.014, 8.028, 4.257], [-0.009, 6.017, 5.685], [-8.02, 10.037, 5.688], [-0.001, 2.004, 5.698], [-4.028, 6.027, 5.684], [-8.013, 6.018, 5.688], [-6.006, 9.994, 7.086], [-2.024, 6.064, 7.085], [-2.022, 1.987, 7.098], [2.018, 2.017, 7.098], [-6.016, 6.025, 7.12], [-2.107, 4.031, 8.464], [-9.942, 8.004, 8.484], [-6.014, 4.029, 8.56], [1.99, 4.001, 8.57], [-6.009, 8.027, 8.57], [-11.909, 8.049, 9.865], [-0.175, 4.023, 9.882], [-3.998, 8.019, 9.977], [-8.006, 8.05, 10.001], [-4.02, 3.983, 10.008], [-0.068, 2.004, 11.38], [0.053, 5.981, 11.428], [-8.123, 10.084, 11.434], [-3.904, 6.029, 11.438], [-7.994, 6.007, 11.511], [1.983, 4.06, 11.648], [-5.767, 5.314, 13.041], [-6.164, 10.523, 13.098], [-10.2, 9.563, 13.114], [-1.906, 5.91, 13.11], [-2.041, 2.563, 13.184], [-4.435, 8.027, 13.288], [-7.584, 7.943, 13.302], [1.837, 3.923, 14.26], [-5.163, 3.551, 15.666], [-1.98, 4.453, 15.779], [-9.408, 8.021, 15.768], [-8.316, 11.123, 15.781], [-6.242, 8.854, 15.806], [-7.26, 5.774, 15.812], [0.338, 2.35, 15.863], [-4.172, 6.554, 15.893], [1.122, 5.568, 16.055], [-0.675, 5.769, 18.422], [-1.436, 2.7, 18.431], [-2.871, 7.993, 18.405], [-3.77, 4.813, 18.394], [-9.074, 6.224, 18.398], [-5.968, 7.096, 18.437], [-11.251, 8.5, 18.35], [-8.153, 9.363, 18.37], [1.695, 3.602, 18.462], [-1.896, 4.473, 21.003], [1.218, 5.396, 20.97], [-4.15, 6.679, 20.996], [-5.048, 3.589, 20.979], [-6.32, 8.951, 21.008], [-7.242, 5.83, 21.01], [-8.574, 11.181, 20.955], [-9.446, 8.061, 20.958], [0.34, 2.233, 20.945]]}, "structure_relaxed_in_r2scan": {"lattice_angstrom": [[4.014, 4.014, 0.0], [-12.041, 8.028, 0.0], [-3.212, 1.848, 39.467]], "species": ["Mg", "Mg", "Mg", "Mg", "Mg", "Mg", "Mg", "Mg", "Mg", "Mg", "Mg", "Mg", "Mg", "Mg", "Mg", "Mg", "Mg", "Mg", "As", "As", "As", "As", "As", "Al", "Al", "Al", "Al", "Al", "As", "As", "As", "As", "As", "Al", "Al", "Al", "Al", "Al", "As", "As", "As", "As", "As", "Al", "Al", "Al", "Al", "Al", "As", "As", "As", "As", "As", "Al", "Al", "Al", "Al", "Al", "As", "As", "As", "As", "As", "Al", "Al", "Al", "Al", "Al", "As", "As", "As", "As", "As", "Al", "Al", "Al", "Al", "Al", "As", "As", "As", "As", "As", "Al", "Al", "Al", "Al", "Al", "As", "As", "As", "As", "As", "Al", "Al", "Al", "Al", "Al", "As", "As", "As", "As", "As", "Mg", "Mg", "Mg", "Mg", "Mg", "Mg", "Mg", "Mg", "As", "Mg", "Mg", "Mg", "Mg", "Mg", "Mg", "Mg", "Mg", "Mg", "Mg", "Mg", "Mg", "Mg", "Mg", "Mg", "Mg", "Mg", "Mg", "Mg", "Mg", "Mg", "Mg", "Mg", "Mg", "Mg", "Mg", "Mg"], "cartesian_positions_angstrom": [[-7.327, 9.734, -15.819], [-8.078, 6.586, -15.833], [0.305, 6.171, -15.798], [-4.973, 7.576, -15.788], [2.581, 3.995, -15.78], [-0.529, 3.011, -15.764], [-10.316, 8.751, -15.72], [-5.839, 4.405, -15.65], [-2.729, 5.303, -15.602], [-5.783, 9.433, -13.321], [1.756, 2.577, -13.286], [-5.97, 6.357, -13.225], [-2.076, 1.632, -13.237], [-4.106, 3.97, -13.069], [-8.492, 8.111, -13.113], [-11.655, 7.968, -13.057], [-3.289, 7.742, -13.007], [-0.851, 4.349, -13.004], [-8.003, 5.977, -11.441], [-0.059, 2.091, -11.429], [-8.049, 10.024, -11.402], [-4.008, 5.936, -11.333], [0.006, 6.068, -11.317], [1.98, 2.021, -9.953], [-6.021, 10.029, -9.967], [-6.008, 6.02, -9.922], [-2.014, 6.017, -9.918], [-2.017, 2.013, -9.904], [-10.045, 8.026, -8.548], [-6.027, 8.038, -8.524], [2.005, 4.008, -8.512], [-2.02, 8.029, -8.503], [-2.004, 4.016, -8.491], [-8.039, 8.034, -7.115], [-8.025, 12.031, -7.105], [-4.024, 8.032, -7.094], [-4.021, 4.016, -7.09], [0.002, 4.013, -7.085], [0.003, 1.997, -5.676], [-8.031, 6.031, -5.679], [-8.028, 10.03, -5.676], [-0.0, 6.022, -5.668], [-4.017, 6.025, -5.671], [-6.021, 10.034, -4.257], [-2.007, 6.021, -4.257], [-6.021, 6.021, -4.257], [-10.034, 10.034, -4.257], [-2.007, 2.007, -4.257], [-10.034, 8.028, -2.838], [-2.007, 8.028, -2.838], [-6.021, 8.028, -2.838], [2.007, 4.014, -2.838], [-2.007, 4.014, -2.838], [-4.014, 8.028, -1.419], [0.0, 4.014, -1.419], [-4.014, 4.014, -1.419], [-8.028, 8.028, -1.419], [4.014, 4.014, -1.419], [-8.028, 6.021, 0.0], [0.0, 6.021, 0.0], [-4.014, 6.021, 0.0], [-8.028, 10.034, 0.0], [0.0, 2.007, 0.0], [-2.007, 6.021, 1.419], [2.007, 2.007, 1.419], [-2.007, 2.007, 1.419], [-6.021, 6.021, 1.419], [-6.021, 10.034, 1.419], [-2.007, 8.028, 2.838], [2.007, 4.014, 2.838], [-2.007, 4.014, 2.838], [-6.021, 8.028, 2.838], [-10.034, 8.028, 2.838], [0.0, 4.014, 4.257], [-8.028, 8.028, 4.257], [4.014, 4.014, 4.257], [-4.014, 4.014, 4.257], [-4.014, 8.028, 4.257], [-0.01, 6.016, 5.668], [-8.017, 10.037, 5.67], [-0.0, 2.002, 5.683], [-4.026, 6.027, 5.668], [-8.011, 6.017, 5.671], [-6.003, 10.003, 7.078], [-2.022, 6.052, 7.08], [-2.023, 1.978, 7.089], [2.021, 2.017, 7.088], [-6.015, 6.019, 7.113], [-2.102, 4.015, 8.438], [-9.944, 8.012, 8.458], [-6.011, 4.019, 8.529], [1.99, 3.997, 8.546], [-6.007, 8.028, 8.53], [-11.907, 8.05, 9.846], [-0.176, 4.0, 9.869], [-3.999, 8.01, 9.942], [-7.998, 8.045, 9.964], [-4.017, 3.974, 9.983], [-0.06, 1.99, 11.369], [0.059, 5.962, 11.367], [-8.119, 10.082, 11.362], [-3.905, 6.024, 11.377], [-7.98, 5.999, 11.434], [1.986, 4.053, 11.651], [-5.738, 5.302, 13.025], [-6.154, 10.494, 13.031], [-10.16, 9.529, 13.09], [-1.899, 5.932, 13.06], [-2.067, 2.583, 13.177], [-4.407, 8.028, 13.27], [-7.558, 7.886, 13.285], [1.795, 3.876, 14.245], [-5.176, 3.54, 15.608], [-1.984, 4.454, 15.713], [-9.418, 8.039, 15.759], [-8.332, 11.178, 15.809], [-6.244, 8.864, 15.795], [-7.268, 5.78, 15.816], [0.352, 2.329, 15.879], [-4.197, 6.564, 15.889], [1.161, 5.56, 16.051], [-0.661, 5.772, 18.46], [-1.425, 2.698, 18.464], [-2.874, 8.014, 18.394], [-3.779, 4.824, 18.406], [-9.095, 6.251, 18.481], [-6.0, 7.115, 18.456], [-11.236, 8.519, 18.374], [-8.158, 9.382, 18.437], [1.721, 3.598, 18.518], [-1.914, 4.469, 21.081], [1.214, 5.393, 21.074], [-4.172, 6.696, 21.084], [-5.063, 3.585, 21.048], [-6.353, 8.953, 21.091], [-7.271, 5.852, 21.118], [-8.586, 11.184, 21.083], [-9.462, 8.062, 21.059], [0.328, 2.243, 21.046]]}}], "notes_on_the_results": {"notes": ["in cells 1, 2 and 3 the two interfaces together are rich in the semiconductor's anions, as the search could choose among a face's endings and add atoms; a real contact with fewer to draw on could have another barrier", "in 2 of its 3 cells the two crystals have mixed, so the interface isn't abrupt: the barrier there is that of the mixed layer found, and not of the contact's own crystal and face, and the interface energy includes the heat of that reaction, as far as this thin cell and short search let it go", "the search could add or remove atoms at the chemical potentials given, as if from a reservoir, and the interface energy includes what that gained; had the two crystals been their only source, with pure elements left over, the same cells would give 0.49 J/m², or less if those elements reacted in turn", "in cell 1 the thin contact has sheared, changed its structure or lost its order, as most atoms in its middle have left its crystal's sites, and the interface energy includes what that gained"]}, "run_times": ["structure search with the learned potential PET-MAD, 3 runs (107 to 166 atoms): 347 to 690 s each on 16 vCPUs (AMD EPYC, Intel Xeon).", "r²SCAN relaxation in our DFT code, 3 runs (107 to 166 atoms): 72 to 158 s each on 16 vCPUs (AMD EPYC).", "r²SCAN single point in our DFT code (107 atoms): 271 s on 16 vCPUs (AMD EPYC).", "r²SCAN single point in our DFT code, 2 runs (139 to 166 atoms): 142 to 198 s each on 16 vCPUs (AMD EPYC, Intel Xeon)."]}